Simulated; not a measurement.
{"formula": "Sr2O(CN2)", "space_group": "R-3m", "property": "point defect", "of": {"defect": "S on N's site"}, "method": {"name": "r²SCAN supercell at one k-point, searched from several starting structures in PBEsol, relaxed in VASP, given its energies by single points in our DFT code, corrected for its size, and set against HSE06's band edges", "program": "VASP 6.6.1 for the supercells' structures, with our DFT code for their energies, our DFT code for the band edges and the permittivity, and pydefect 0.10.1 for the correction", "known_error": "Twenty donors' levels were 0.15 eV from measured ones on average, but the seven deeper than 0.1 eV were 0.4 off and the worst 1.4; formation energies were 0.5 eV off for Schottky and Frenkel pairs, nearly all in halides, and a like calculation of neutral oxygen vacancies was 0.8 eV off. All those tests but the oxygen vacancies' had VASP's energies for the supercells, and not our DFT code's. The cells weren't relaxed again in our DFT code, which would usually change the energies only slightly. A capture's relaxation and emission peak are more sensitive to that."}, "notes": ["Charges from +1 to −3 were calculated, in a supercell of 48 atoms whose images lie 9.9 Å apart. There, at one mean-value k-point, away from Γ, VASP relaxed 19 defect structures with PBEsol, and then, with r²SCAN, the best at each charge that the defect held. A relaxation stops, often at its first step in the second functional, once it is predicted to gain under 4 meV more in the first or 8 meV in the second, and that gain is counted. One that runs out of steps may have up to 50 meV left. The size correction (after Kumagai and Oba) uses a static permittivity of 10.6 to 11.8 by axis.", "The remaining notes are on the crystal's structure and ground state.", "The gap in r²SCAN is typically 20 to 30% too narrow, by our tests."], "caution": "Some of these results are doubtful; see the notes after them.", "values": {"host_band_gap_eV": 4.91, "stable_charges": [1, -1], "further_charges_may_be_stable": true, "transition_levels": [{"charges": "+1/-1", "above_valence_band_eV": 2.79, "below_conduction_band_eV": 2.12}], "formation_energy_with_fermi_level_at_valence_band_top_eV": {"+1": 1.57, "0": 4.49, "-1": 7.15}, "formation_energy_with_fermi_level_in_mid_gap_eV": 4.02, "growth_for_these_energies": {"favours_the_defect": "most", "chemical_potentials_from_elements_at_0_K_eV": {"S": -3.06, "N": -1.03}, "in_equilibrium_with": ["the phases into which the crystal would decompose, in its place", "elemental C", "N₂ gas at 1000 K and 1 bar", "solid SrCN₂ from the Materials Project", "solid SrS from the Materials Project"]}, "capture_of_a_carrier": {"charge_before": -1, "captures": "hole", "zero_phonon_line_eV": 2.66, "relaxation_energy_eV": null, "mean_phonon_energy_meV": null, "huang_rhys_factor": null, "classical_barrier_to_nonradiative_capture_eV": null, "emission_peak_if_radiative_eV": null, "emission_width_at_300_K_eV": null}}, "structure": {"cell": {"a": 3.806, "c": 24.217}, "sites": [["Sr", "6c", 0, 0, 0.2268], ["C", "3a", 0, 0, 0], ["O", "3b", 0, 0, 0.5], ["N", "6c", 0, 0, 0.0507]], "relaxed_in": "r²SCAN", "starting_structure": "a calculated one, made by putting other elements into a structure from the Materials Project or the Crystallography Open Database and relaxing it with the learned potential PET-OMat"}, "ground_state": {"method": "r²SCAN", "program": "our DFT code", "energy_above_hull_meV_per_atom": 27, "magnetic_order": "none"}, "notes_on_the_results": {"notes": ["Aligned by the mean electrostatic potential, HSE06's valence-band top lies 0.56 eV below r²SCAN's, and its conduction-band bottom 0.32 eV above r²SCAN's, whose gap is 4.03 eV with the supercell's settings. Unless it is said below, a deep level stays put while those edges move, so its depth changes by that edge's shift.", "The formation energies and levels are from single points in our DFT code with r²SCAN, at the same k-point, on the structures that VASP relaxed: the perfect cell's and the defect's at charges of +1, 0, −1, −2 and −3. The elements' energies are our DFT code's too, as the chemical potentials are. The structures, the spins, the orbitals that decide which states count and the relaxation that follows a capture are VASP's. So are r²SCAN's own gap and band edges above, and the energy by which the perfect crystal traps a carrier, which therefore compares only roughly with the energies here.", "The level (+1/−1) takes more than one electron at once (negative U), and there the charge 0 lies 0.13 eV higher.", "At a charge of +1, it has 1 C at 1.58 Å, where N had 1 C at 1.23 Å. At a charge of −1, it has 1 C at 2.50 Å, 4 Sr at 2.70 to 3.12 Å and 1 N at 2.96 Å, where N had 1 C at 1.23 Å, 1 N at 2.45 Å and 3 Sr at 2.58 Å, and lies 1.0 Å off the site, and one C atom has moved 1.3 Å away from the defect's site. At a charge of −2, with one unpaired electron and 61% of the atoms' spin on one C and one N, it has 1 C at 2.61 Å, 4 Sr at 2.73 to 3.06 Å and 1 N at 3.07 Å, where N had 1 C at 1.23 Å, 1 N at 2.45 Å and 3 Sr at 2.58 Å, and lies 1.1 Å off the site, and one C atom has moved 1.3 Å away from the defect's site.", "These energies put the crystal 27 meV per atom above its competing phases of other formulas, which is within the functional's error, so it is taken as level with them, which narrows the chemical potentials' range or fixes them.", "At a charge of −1 the defect can capture a hole from the valence-band top, which frees 2.66 eV. The energy that the atoms then give to phonons is uncertain, since before they move the captured carrier may lie partly in a band, so it isn't given, and nor is what follows from it. Any error in HSE06's gap passes into these energies. This capture is at the level (0/−1), 2.66 eV above the valence-band top and 2.26 eV below the conduction-band bottom. That isn't among the levels above, since the state at a charge of 0 misses being stable by 0.13 eV where it comes nearest. In that state, with one unpaired electron and 89% of the atoms' spin on one C, one N and one S, it has 1 C at 1.71 Å, where N had 1 C at 1.23 Å, and one C atom has moved 0.8 Å away from the defect's site. The hole is taken from its band's edge, though by this method it first traps itself in this crystal, by 0.50 eV, which would lower the zero-phonon line by as much.", "At a charge of −2 the last electron lies on the host, is repelled by the defect, and is bound by less than the conduction-band bottom moves from r²SCAN to HSE06, so that charge isn't counted. Whether a charge more negative than −1 is stable isn't known, since that turns on an energy that this method can't give.", "These numbers aren't settled, and are only for information. With the Fermi level at the valence-band top, the formation energy came out at 11.77 eV at a charge of −2 and 16.83 eV at −3. Counted from the valence-band top, the runs put the level (−1/−2) at 4.62 eV.", "N₂ and O₂ are taken as no richer than at 1000 K and 1 bar, and all else is at 0 K. The supercell's shape and volume were held, and the strain around this S reaches its images, so the formation energies may be too high or too low.", "Only the nearest neighbours are listed, so longer bonds may be left out. HSE06 often makes so wide a gap too narrow, by a few tenths of an eV or, in the widest, by over 2 eV, so levels may lie further from one edge or both than is given, and one just inside the true gap may be missed. The edges' error also passes into the formation energies of charged states, and of those with a shallow or localised carrier."]}, "run_times": {"this_property": ["Our DFT code, r²SCAN single point (6 atoms, 100 k-points): 4 s on 4 vCPUs (AMD EPYC).", "Our DFT code, HSE06 single point with band energies (6 atoms, 50 k-points, bands at 2 k-points): 16 s on 16 vCPUs (AMD EPYC).", "Our DFT code, r²SCAN single point with band energies (6 atoms, 256 k-points, bands at 4 k-points): 6 s on 4 vCPUs (AMD EPYC).", "Our DFT code, r²SCAN DFPT Γ-point phonons, permittivity and Born charges with their ground state (6 atoms, 100 k-points, further k-points of its own for the field's response): 22 s on 4 vCPUs (AMD EPYC).", "pydefect, finite-size charge corrections, 22 runs: 2 to 3 s each on 4 vCPUs, summing to 51 s.", "Our DFT code, r²SCAN single point, 6 runs (48 atoms, 1 k-point): from 13 s (charged cell) to 36 s on 4 vCPUs (Intel Xeon), summing to 2.3 min.", "Its runs, timed or not, include those on the perfect crystal, and any on an element, but not those behind its hull of competing phases."]}}